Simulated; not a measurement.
{"formula": "Ta3Cr8Ga", "space_group": "P3m1", "property": "band gap", "method": {"name": "HSE06, without phonons or spin–orbit coupling", "program": "dft", "known_error": "In our tests HSE06 closed several narrow gaps, of up to 0.3 eV, and an optical one of 0.75 eV. A zero can also be false where the real crystal has a lower symmetry."}, "notes": ["The remaining notes are on the crystal's structure and ground state.", "r²SCAN puts the magnetic metals Cr, Fe and Co too low in energy beside many of their compounds, so one that has been made can seem unstable, most of all where that element is among its competing phases."], "values": {"band_gap_eV": 0.0, "band_gap_with_spin_orbit_eV": null}, "structure": {"cell": {"a": 4.83, "c": 7.943}, "sites": [["Ta", "1a", 0, 0, 0], ["Ta", "1a", 0, 0, 0.3802], ["Ta", "1b", "1/3", "2/3", 0.5046], ["Cr", "1c", "2/3", "1/3", 0.4421], ["Cr", "1c", "2/3", "1/3", 0.942], ["Cr", "3d", 0.496, 0.504, 0.1899], ["Cr", "3d", 0.8358, 0.1642, 0.6928], ["Ga", "1b", "1/3", "2/3", 0.8768]], "relaxed_in": "r²SCAN", "starting_structure": "a calculated one, made by putting other elements into a structure from the Materials Project or the Crystallography Open Database and relaxing it with the learned potential PET-OMat"}, "ground_state": {"method": "r²SCAN", "program": "dft", "energy_above_hull_meV_per_atom": 193, "band_gap_eV": 0.0, "band_gap_with_spin_orbit_eV": 0.0, "magnetic_order": "none"}, "notes_on_the_results": {"notes": ["HSE06 with spin–orbit coupling wasn't run, since so plain a metal would have no gap with it either."]}, "run_times": {"this_property": ["HSE06 single point with band energies (12 atoms, 144 k-points, bands at 3 k-points): 88 s on 16 vCPUs (AMD EPYC)."]}}